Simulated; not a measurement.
{"material": "Pt₃Sn(111) on Ga₂O₃(0001) (corundum structure)", "family": "metal films on oxides and halides", "design": {"metal": "Pt3Sn(111)", "substrate": "alpha-Ga2O3(0001)"}, "interface": "Pt₃Sn(111) on Ga₂O₃(0001) (corundum structure)", "metal_structure": "L1₂", "model": "A clean film on a clean face, at 0 K. It is strained to a common cell with at least six of its atoms to a layer, and never to a smaller one or a multiple of that, even where the two lattices match, so it usually meets the face at many different sites. The work of adhesion is the work to part them, or twice the metal's surface energy if that is less. The contact angle follows from it by the Young–Dupré equation.", "method": "r²SCAN+rVV10 with PAW at 450 eV, in the DFT code. The learned potential PET-MAD searched for the face's reconstruction and the film's placing, and DFT relaxed the lowest that it found, with the ceramic's lower half held and the film's outer layers rigid. There is no dipole correction. Each material's crystal and surface energy, and an insulator's band edges, were calculated once beforehand, and aren't among this design's timed runs.", "check_against_measurements": {"summary": "The work of adhesion was compared with published wetting, mostly read at second hand (Harding 1970, Ogino 1973, Li 1992, Gladkikh 2015, and others). Nearly all is of liquid drops, whose works were divided by 0.78, the median ratio of the liquids' measured tensions to the calculated surface energies. On 46 pairs, changes were 0.73 J/m² off, against 0.84 for predicting none, but changes of substrate alone were no better than predicting none, and Fe, Co and Ni on silica came out about 1 J/m² too low. So the least change is supported only for a change of metal. A single contact angle, fitted to all pairs, does better, at 0.60. Pairs that reacted in the laboratory were left out, though some are allowed here, such as Ti on MgO. The angle was not scored, and the height and the barrier are unchecked. Three pairs that were found later, on Y₂O₃ and BaTiO₃, were missed by 0.4 to 0.6 J/m², and leave those figures nearly as they are. Only 16 of the listed crystals were compared, so the rest are unchecked, as are films of Sb, Bi and compounds.", "properties": {"work of adhesion": {"bar": "missed, with an error in a change of 0.73 J/m² where at most 0.45 was allowed, and 73% of signs right where 80% were needed", "least_change_taken_as_resolved": "0.8 J/m²"}}, "failed": {"a work of adhesion's change between two substrates": "an error in a change of 0.68 J/m², against a bar of 0.45 and 0.60 for predicting no change"}}, "warnings": ["The film is perfectly ordered, and none of its elements is let gather at a face. Its contact angle is only formal."], "work_of_adhesion_J_per_m2": 1.28, "work_to_part_J_per_m2": 1.28, "work_to_part_before_sides_relax_J_per_m2": 2.02, "work_to_part_by_PET_MAD_J_per_m2": 0.77, "contact_angle_degrees": 104, "metal_surface_energy_J_per_m2": 1.71, "ceramic_surface_energy_mean_of_both_faces_J_per_m2": 1.48, "first_layer_above_highest_ceramic_atom_angstrom": 2.08, "first_layer_to_nearest_ceramic_atom": {"Pt–Ga": {"least_angstrom": 2.58, "mean_angstrom": 2.68}, "Pt–O": {"least_angstrom": 2.68, "mean_angstrom": 2.8}, "Sn–Ga": {"least_angstrom": 2.82, "mean_angstrom": 2.82}, "Sn–O": {"least_angstrom": 2.24, "mean_angstrom": 2.25}}, "in_the_top_angstrom_of_a_cell_of_the_bare_face": "2 Ga and 3 O", "area_angstrom2": 85.7, "film_principal_strains": [0.013, 0.013], "angle_as_laid_between_film_shortest_in_plane_bond_and_face_shortest_repeat_degrees": 30.0, "k_mesh": [3, 3, 1], "electron_barrier_with_HSE06_edges_eV": 2.13, "ceramic_HSE06_gap_on_its_mesh_eV": 4.76, "barrier_range_over_the_middle_atoms_eV": 0.49, "barrier_definition": "The bulk's HSE06 conduction edge, lined up on the electrostatic potential at the slab's middle atoms, less the slab's r²SCAN+rVV10 Fermi level. The range is the span of those atoms' line-ups. That span is between single sites of a thin, relaxed slab, and isn't the mean's error. In 173 test designs the innermost atoms alone moved the mean by at most about 0.25 eV.", "bulk_HSE06_and_r2SCAN_edges_seconds_on_16_CPUs": 32, "crystals": ["Pt₃Sn is indexed in Pm-3m, with a = 4.010 Å, as DFT relaxed it. It started from the Crystallography Open Database's entry 1523555, which PET-MAD relaxed first."], "structure_relaxed_by_PET_MAD": {"cell_angstrom": [[9.949, 0.0, 0.0], [-4.974, 8.616, 0.0], [0.0, 0.0, 27.417]], "elements": ["Ga", "Ga", "Ga", "Ga", "O", "O", "O", "O", "O", "O", "O", "O", "O", "O", "O", "O", "Ga", "Ga", "Ga", "Ga", "Ga", "Ga", "Ga", "Ga", "O", "O", "O", "O", "O", "O", "O", "O", "O", "O", "O", "O", "Ga", "Ga", "Ga", "Ga", "Ga", "Ga", "Ga", "Ga", "O", "O", "O", "O", "O", "O", "O", "O", "O", "O", "O", "O", "Ga", "Ga", "Ga", "Ga", "Ga", "Ga", "Ga", "Ga", "O", "O", "O", "O", "O", "O", "O", "O", "O", "O", "O", "O", "Ga", "Ga", "Ga", "Ga", "Pt", "Pt", "Pt", "Pt", "Pt", "Pt", "Pt", "Pt", "Pt", "Sn", "Sn", "Sn", "Pt", "Pt", "Pt", "Pt", "Pt", "Pt", "Pt", "Pt", "Pt", "Sn", "Sn", "Sn", "Pt", "Pt", "Pt", "Pt", "Pt", "Pt", "Pt", "Pt", "Pt", "Sn", "Sn", "Sn", "Pt", "Pt", "Pt", "Pt", "Pt", "Pt", "Pt", "Pt", "Pt", "Sn", "Sn", "Sn"], "positions_angstrom": [[-0.002, 2.869, 5.5], [-2.49, 7.177, 5.5], [4.972, 2.869, 5.5], [2.485, 7.177, 5.5], [4.035, 1.371, 5.609], [1.548, 5.679, 5.609], [9.01, 1.371, 5.609], [6.523, 5.679, 5.609], [1.764, 2.808, 5.609], [-0.723, 7.116, 5.609], [6.739, 2.808, 5.609], [4.252, 7.116, 5.609], [1.656, 0.123, 5.609], [-0.831, 4.431, 5.609], [6.63, 0.123, 5.609], [4.143, 4.431, 5.609], [4.973, 8.614, 6.5], [7.46, 4.306, 6.5], [-0.002, 8.614, 6.5], [2.485, 4.306, 6.5], [2.486, 1.434, 6.855], [-0.002, 5.742, 6.855], [7.46, 1.434, 6.855], [4.973, 5.742, 6.855], [3.435, 0.001, 7.846], [0.948, 4.309, 7.846], [8.409, 0.001, 7.846], [5.922, 4.309, 7.846], [8.228, 2.973, 7.846], [5.741, 7.281, 7.846], [3.254, 2.973, 7.846], [0.767, 7.281, 7.846], [0.77, 1.33, 7.846], [-1.717, 5.638, 7.846], [5.744, 1.33, 7.846], [3.257, 5.638, 7.846], [-0.0, 2.872, 8.686], [-2.487, 7.18, 8.686], [4.974, 2.872, 8.686], [2.487, 7.18, 8.686], [-0.005, 0.008, 9.257], [-2.487, 4.308, 9.273], [4.971, -0.007, 9.256], [2.493, 4.307, 9.255], [1.533, 2.893, 10.125], [-0.981, 7.174, 10.1], [6.525, 2.846, 10.15], [4.035, 7.174, 10.111], [-0.752, 4.227, 10.153], [-3.274, 8.496, 10.125], [4.224, 4.178, 10.101], [1.719, 8.519, 10.11], [-0.758, 1.571, 10.102], [-3.284, 5.851, 10.153], [4.228, 1.534, 10.123], [1.712, 5.843, 10.112], [2.487, 1.436, 11.062], [-0.017, 5.78, 11.055], [7.498, 1.433, 11.059], [4.952, 5.71, 11.051], [0.023, 2.934, 11.465], [-2.553, 7.17, 11.465], [5.018, 2.821, 11.462], [2.489, 7.178, 11.424], [0.947, 1.547, 12.318], [-1.569, 5.801, 12.364], [5.862, 1.428, 12.523], [3.462, 5.823, 12.303], [3.164, 0.047, 12.312], [0.814, 4.355, 12.532], [8.153, 0.082, 12.297], [5.712, 4.357, 12.359], [3.357, 2.712, 12.314], [0.827, 7.018, 12.3], [8.297, 2.768, 12.366], [5.776, 7.145, 12.54], [4.896, 8.78, 12.844], [7.463, 4.31, 12.923], [-0.098, 8.472, 12.836], [2.669, 4.292, 12.835], [3.315, 5.775, 15.079], [3.446, 11.495, 15.022], [8.526, 8.83, 15.042], [3.333, 8.595, 15.083], [8.251, 5.856, 15.025], [8.029, 11.585, 15.045], [10.828, 7.2, 15.078], [5.768, 4.211, 15.02], [5.895, 9.775, 15.04], [5.811, 6.986, 14.829], [10.625, 4.429, 14.837], [1.027, 10.147, 14.83], [6.624, 5.747, 17.323], [6.583, 11.472, 17.345], [1.661, 8.638, 17.352], [6.699, 8.579, 17.345], [11.615, 5.731, 17.352], [1.686, 11.478, 17.325], [4.178, 7.194, 17.353], [9.141, 4.338, 17.322], [9.147, 10.13, 17.346], [9.148, 7.221, 17.259], [4.136, 4.314, 17.259], [4.186, 10.043, 17.259], [4.987, 8.623, 19.602], [9.962, 5.751, 19.602], [0.013, 11.495, 19.602], [4.987, 5.751, 19.602], [4.987, 11.495, 19.602], [9.962, 8.623, 19.602], [7.475, 7.187, 19.602], [12.449, 4.315, 19.602], [2.5, 10.059, 19.602], [2.5, 7.187, 19.602], [7.475, 4.315, 19.602], [7.475, 10.059, 19.602], [3.329, 5.751, 21.917], [3.329, 11.495, 21.917], [8.304, 8.623, 21.917], [3.329, 8.623, 21.917], [8.304, 5.751, 21.917], [8.304, 11.495, 21.917], [10.791, 7.187, 21.917], [5.816, 4.315, 21.917], [5.816, 10.059, 21.917], [5.816, 7.187, 21.917], [10.791, 4.315, 21.917], [0.842, 10.059, 21.917]]}, "structure_relaxed_by_DFT": {"cell_angstrom": [[9.949, 0.0, 0.0], [-4.974, 8.616, 0.0], [0.0, 0.0, 27.417]], "elements": ["Ga", "Ga", "Ga", "Ga", "O", "O", "O", "O", "O", "O", "O", "O", "O", "O", "O", "O", "Ga", "Ga", "Ga", "Ga", "Ga", "Ga", "Ga", "Ga", "O", "O", "O", "O", "O", "O", "O", "O", "O", "O", "O", "O", "Ga", "Ga", "Ga", "Ga", "Ga", "Ga", "Ga", "Ga", "O", "O", "O", "O", "O", "O", "O", "O", "O", "O", "O", "O", "Ga", "Ga", "Ga", "Ga", "Ga", "Ga", "Ga", "Ga", "O", "O", "O", "O", "O", "O", "O", "O", "O", "O", "O", "O", "Ga", "Ga", "Ga", "Ga", "Pt", "Pt", "Pt", "Pt", "Pt", "Pt", "Pt", "Pt", "Pt", "Sn", "Sn", "Sn", "Pt", "Pt", "Pt", "Pt", "Pt", "Pt", "Pt", "Pt", "Pt", "Sn", "Sn", "Sn", "Pt", "Pt", "Pt", "Pt", "Pt", "Pt", "Pt", "Pt", "Pt", "Sn", "Sn", "Sn", "Pt", "Pt", "Pt", "Pt", "Pt", "Pt", "Pt", "Pt", "Pt", "Sn", "Sn", "Sn"], "positions_angstrom": [[-0.002, 2.869, 5.5], [-2.49, 7.177, 5.5], [4.972, 2.869, 5.5], [2.485, 7.177, 5.5], [4.035, 1.371, 5.609], [1.548, 5.679, 5.609], [9.01, 1.371, 5.609], [6.523, 5.679, 5.609], [1.764, 2.808, 5.609], [-0.723, 7.116, 5.609], [6.739, 2.808, 5.609], [4.252, 7.116, 5.609], [1.656, 0.123, 5.609], [-0.831, 4.431, 5.609], [6.63, 0.123, 5.609], [4.143, 4.431, 5.609], [4.973, 8.614, 6.5], [7.46, 4.306, 6.5], [-0.002, 8.614, 6.5], [2.485, 4.306, 6.5], [2.486, 1.434, 6.855], [-0.002, 5.742, 6.855], [7.46, 1.434, 6.855], [4.973, 5.742, 6.855], [3.435, 0.001, 7.846], [0.948, 4.309, 7.846], [8.409, 0.001, 7.846], [5.922, 4.309, 7.846], [8.228, 2.973, 7.846], [5.741, 7.281, 7.846], [3.254, 2.973, 7.846], [0.767, 7.281, 7.846], [0.77, 1.33, 7.846], [-1.717, 5.638, 7.846], [5.744, 1.33, 7.846], [3.257, 5.638, 7.846], [0.0, 2.872, 8.686], [-2.487, 7.18, 8.686], [4.974, 2.872, 8.686], [2.487, 7.18, 8.686], [-0.007, 0.008, 9.263], [-2.487, 4.308, 9.28], [4.969, -0.011, 9.263], [2.498, 4.308, 9.262], [1.528, 2.896, 10.1], [-0.988, 7.164, 10.07], [6.526, 2.84, 10.14], [4.033, 7.169, 10.087], [-0.75, 4.232, 10.14], [-3.274, 8.489, 10.099], [4.235, 4.177, 10.072], [1.722, 8.523, 10.085], [-0.762, 1.58, 10.07], [-3.291, 5.851, 10.142], [4.233, 1.537, 10.099], [1.707, 5.845, 10.088], [2.486, 1.434, 11.048], [-0.022, 5.791, 11.028], [7.514, 1.43, 11.022], [4.943, 5.7, 11.026], [0.035, 2.948, 11.457], [-2.573, 7.172, 11.457], [5.023, 2.801, 11.458], [2.486, 7.179, 11.414], [0.937, 1.536, 12.251], [-1.58, 5.795, 12.334], [5.834, 1.406, 12.548], [3.46, 5.812, 12.252], [3.176, 0.044, 12.244], [0.839, 4.35, 12.542], [8.16, 0.091, 12.24], [5.722, 4.351, 12.33], [3.349, 2.726, 12.251], [0.815, 7.023, 12.247], [8.294, 2.778, 12.33], [5.764, 7.172, 12.552], [4.868, 8.831, 12.881], [7.463, 4.307, 12.919], [-0.136, 8.423, 12.88], [2.718, 4.286, 12.87], [3.348, 5.785, 15.09], [3.466, 11.491, 15.012], [8.528, 8.796, 15.089], [3.301, 8.622, 15.098], [8.237, 5.872, 15.009], [8.036, 11.602, 15.08], [10.815, 7.16, 15.091], [5.746, 4.191, 15.012], [5.863, 9.775, 15.08], [5.816, 6.987, 14.787], [10.62, 4.414, 14.801], [1.015, 10.15, 14.786], [6.609, 5.729, 17.297], [6.543, 11.447, 17.348], [1.647, 8.633, 17.352], [6.737, 8.557, 17.348], [11.623, 5.726, 17.35], [1.71, 11.475, 17.3], [4.177, 7.199, 17.354], [9.13, 4.358, 17.298], [9.144, 10.176, 17.35], [9.153, 7.213, 17.29], [4.124, 4.319, 17.29], [4.174, 10.029, 17.291], [4.987, 8.624, 19.6], [9.962, 5.752, 19.6], [0.013, 11.496, 19.6], [4.987, 5.752, 19.6], [4.987, 11.496, 19.6], [9.962, 8.624, 19.6], [7.475, 7.188, 19.6], [12.449, 4.316, 19.6], [2.5, 10.06, 19.6], [2.5, 7.188, 19.6], [7.475, 4.316, 19.6], [7.475, 10.06, 19.6], [3.329, 5.752, 21.914], [3.329, 11.496, 21.914], [8.304, 8.624, 21.914], [3.329, 8.624, 21.915], [8.304, 5.752, 21.915], [8.304, 11.496, 21.915], [10.791, 7.188, 21.915], [5.816, 4.316, 21.915], [5.816, 10.06, 21.915], [5.816, 7.188, 21.915], [10.791, 4.316, 21.915], [0.842, 10.06, 21.915]]}, "notes_on_the_results": {"warnings": ["The ceramic's highest atom, from which the height is taken, is one Ga that stands 0.48 Å higher than the top of the bare face. It needn't have risen alone."]}, "run_times": ["search of a film's placings with PET-MAD (128 atoms): 82 s on 16 vCPUs (Intel Xeon).", "r²SCAN+rVV10 relaxation of a slab, 5 runs (48 to 128 atoms): 58 to 555 s each on 16 vCPUs (AMD EPYC, Intel Xeon).", "r²SCAN+rVV10 levels of a slab (128 atoms): 106 s on 16 vCPUs (AMD EPYC)."]}